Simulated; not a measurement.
{"material": "amorphous B₅₂Al₄₈ oxide", "family": "silicate glasses and oxynitrides", "design": {"base": "B", "second": "Al", "second_percent": 48, "third": null, "third_percent": 0, "fourth": null, "fourth_percent": 0, "nitrogen": 0}, "nominal_atomic_percent": {"Al": 19.2, "B": 20.8, "O": 60.0}, "method": "One cell of this glass, which learned potentials quenched from the melt and DFT then relaxed. One cell's values scatter about the glass's. Springs kept the hot anions from pairing. So fast a quench leaves more disorder than a real glass has, and the composition may really crystallise or unmix. VASP then calculated the cells in r²SCAN+rVV10 at one k-point, without spin. A cell counts as relaxed if no force is over 0.15 eV/Å. A learned potential proposes how the ions follow a strain or a field, and directions in which it slides are pinned. That can leave one cell's modulus a fifth too high. The moduli are Voigt's averages, an upper bound. Neighbours are counted within 1.32 times the cation's usual distance to its three nearest anions, and their means are over the cations. The mean bond length averages each kind of bond's median. The formation energy is from the elements' crystals and molecules, whose runs had their own cutoff and k-meshes, with no correction. The electrons' responses are plain r²SCAN's. The spectrum is of independent electrons on a finer mesh, with the empty bands raised by HSE06's shift. Tauc's line is fitted where α is 30,000 to 200,000 per cm, and no gap is given where it ends well below the cells' lowest transitions. The index is at 633 nm, from ε∞ in a finite field, with that spectrum's dispersion.", "check_against_measurements": {"summary": "Against measurements on dense films and bulk glasses of oxides and oxynitrides, this method's mean error, and its root-mean-square error in a change, were: density 1% low and 5% (45 cases); Young's modulus 18% low and 21% (29 cases); index 1% high and 3% (34 cases); dielectric constant κ 3% low and 37% (76 cases); Tauc gap 13% low and 23% (31 cases, and 1 with no value). Over amorphous materials of all sorts, they were 1% high and 2% for 50 bond lengths, and 1% high and 13% for 53 coordination numbers. No formation energy or thermal conductivity was compared.", "properties": {"density": {"bar": "met", "least_change_taken_as_resolved": "12%"}, "Young's modulus": {"bar": "missed, with an error in a change of 21% (23% among films), against a bar of 11% and 64% for predicting no change", "least_change_taken_as_resolved": "26%"}, "refractive index": {"bar": "missed, with an error in a change of 4.1% among films, against a bar of 3.5% and 19% for predicting no change", "least_change_taken_as_resolved": "7%"}, "dielectric constant κ": {"bar": "missed, with an error in a change of 37% (45% among films), against a bar of 15% and 90% for predicting no change", "least_change_taken_as_resolved": "57%"}, "Tauc gap": {"bar": "missed, with an error in a change of 23%, against a bar of 9% and 39% for predicting no change", "least_change_taken_as_resolved": "26%"}, "mean bond length": {"bar": "missed, with an error in a change of 2.7% among films, against a bar of 2% and 22% for predicting no change", "least_change_taken_as_resolved": "4%"}, "mean coordination number": {"bar": "missed, with an error in a change of 13% (15% among films), against a bar of 10% and 69% for predicting no change", "least_change_taken_as_resolved": "17%"}}}, "atoms_in_the_cell": {"Al": 19, "B": 21, "O": 60}, "density_g_per_cm3": 2.614, "youngs_modulus_gpa": 106.924, "mean_coordination": 3.775, "mean_bond_length_angstrom": 1.626, "formation_energy_ev_per_atom": -2.844, "static_dielectric_constant": 5.909, "refractive_index": 1.596, "tauc_gap_ev": 6.815, "bulk_modulus_gpa": 71.56, "shear_modulus_gpa": 42.737, "electronic_dielectric_constant": 2.516, "hse06_gap_between_levels_at_gamma_ev": 6.298, "failures": [], "structure_from_the_learned_potential": {"cubic_cell_side_angstrom": 10.265, "positions_angstrom": {"Al": [[3.079, 3.47, 4.414], [9.001, 7.272, 10.043], [8.015, 2.426, 9.56], [1.767, 8.323, 9.898], [6.158, 9.395, 3.028], [1.178, 6.068, 8.385], [0.085, 3.426, 8.727], [7.971, 9.772, 0.482], [1.408, 9.09, 4.117], [9.371, 6.977, 4.692], [2.553, 1.15, 8.768], [0.429, 3.854, 4.032], [8.245, 4.806, 8.102], [5.539, 8.54, 6.003], [4.813, 2.295, 9.974], [10.246, 0.371, 8.632], [5.832, 3.372, 3.512], [6.889, 6.188, 2.878], [4.877, 1.053, 7.414]], "B": [[9.781, 8.617, 2.358], [2.681, 3.852, 9.207], [6.341, 1.51, 1.494], [9.118, 5.088, 1.654], [9.797, 8.651, 6.417], [4.006, 0.661, 2.249], [4.712, 6.076, 6.469], [4.105, 5.587, 2.873], [1.265, 5.356, 5.714], [2.821, 7.561, 2.318], [3.1, 0.142, 6.098], [10.228, 3.036, 1.289], [7.446, 4.965, 5.346], [1.719, 1.8, 2.411], [8.162, 2.609, 4.783], [4.418, 3.919, 7.411], [6.171, 4.778, 10.19], [4.11, 7.138, 8.799], [7.792, 7.465, 7.425], [6.876, 0.535, 5.482], [6.133, 7.406, 10.127]], "O": [[2.747, 7.16, 8.922], [9.505, 3.132, 0.142], [5.102, 4.03, 0.193], [4.529, 2.584, 4.32], [3.06, 1.261, 6.95], [6.48, 9.598, 4.821], [3.341, 4.357, 8.136], [7.388, 5.109, 6.64], [1.627, 6.189, 6.665], [9.344, 7.517, 3.036], [7.235, 8.259, 10.169], [4.91, 7.825, 9.681], [8.116, 6.679, 8.512], [2.248, 8.149, 1.24], [3.912, 6.701, 2.136], [5.445, 5.109, 3.084], [0.257, 9.603, 2.889], [0.242, 8.377, 5.285], [7.252, 4.241, 9.507], [0.221, 5.567, 4.761], [9.355, 8.727, 0.994], [10.006, 5.013, 8.003], [6.451, 0.787, 6.715], [0.344, 7.471, 9.226], [4.516, 9.927, 2.955], [6.747, 2.48, 2.372], [7.743, 6.035, 4.531], [6.309, 6.121, 0.312], [1.521, 4.502, 9.481], [3.109, 4.854, 3.371], [2.235, 10.21, 5.137], [6.55, 7.813, 2.662], [4.64, 4.694, 6.264], [10.149, 4.101, 2.201], [8.706, 2.959, 8.043], [6.575, 1.765, 0.042], [4.805, 1.457, 1.43], [1.732, 4.06, 5.458], [4.331, 0.738, 9.072], [9.483, 5.866, 0.661], [2.994, 2.649, 9.787], [0.885, 1.89, 8.421], [2.657, 0.878, 2.185], [4.242, 9.664, 6.457], [5.121, 2.841, 7.816], [9.83, 9.65, 7.268], [9.427, 2.932, 4.713], [1.712, 2.632, 3.503], [7.951, 4.977, 2.243], [8.845, 7.584, 6.438], [2.376, 7.785, 3.568], [4.724, 6.485, 7.787], [7.167, 3.67, 4.765], [6.712, 8.193, 7.246], [1.573, 9.96, 9.252], [6.969, 0.165, 1.785], [8.78, 0.622, 9.629], [7.718, 1.326, 4.769], [4.954, 6.965, 5.489], [0.713, 1.941, 1.488]]}}, "structure_relaxed_by_dft": {"cubic_cell_side_angstrom": 10.259, "positions_angstrom": {"Al": [[3.066, 3.436, 4.399], [8.999, 7.282, 10.039], [8.006, 2.435, 9.549], [1.759, 8.329, 9.886], [6.154, 9.375, 3.022], [1.183, 6.074, 8.378], [0.085, 3.433, 8.714], [7.972, 9.781, 0.485], [1.411, 9.094, 4.125], [9.371, 6.97, 4.689], [2.55, 1.155, 8.766], [0.429, 3.849, 4.026], [8.239, 4.813, 8.095], [5.526, 8.525, 5.998], [4.813, 2.295, 9.973], [10.237, 0.379, 8.619], [5.826, 3.369, 3.514], [6.89, 6.18, 2.874], [4.888, 1.035, 7.434]], "B": [[9.783, 8.627, 2.362], [2.68, 3.856, 9.224], [6.339, 1.512, 1.504], [9.123, 5.095, 1.654], [9.793, 8.649, 6.414], [4.002, 0.647, 2.234], [4.716, 6.057, 6.472], [4.103, 5.571, 2.866], [1.275, 5.347, 5.715], [2.808, 7.553, 2.314], [3.101, 0.154, 6.09], [10.218, 3.035, 1.285], [7.437, 4.966, 5.341], [1.704, 1.776, 2.401], [8.155, 2.606, 4.78], [4.43, 3.909, 7.438], [6.162, 4.784, 10.188], [4.11, 7.142, 8.793], [7.784, 7.458, 7.418], [6.872, 0.524, 5.478], [6.13, 7.419, 10.129]], "O": [[2.742, 7.167, 8.913], [9.492, 3.143, 0.139], [5.093, 4.033, 0.207], [4.524, 2.563, 4.308], [3.077, 1.277, 6.949], [6.468, 9.582, 4.814], [3.355, 4.362, 8.159], [7.381, 5.118, 6.636], [1.649, 6.177, 6.666], [9.342, 7.525, 3.04], [7.239, 8.271, 10.16], [4.908, 7.833, 9.676], [8.112, 6.679, 8.514], [2.228, 8.138, 1.234], [3.901, 6.688, 2.131], [5.447, 5.103, 3.085], [0.258, 9.618, 2.904], [0.256, 8.37, 5.289], [7.24, 4.245, 9.493], [0.223, 5.56, 4.762], [9.356, 8.737, 0.993], [10.005, 5.023, 7.988], [6.449, 0.779, 6.715], [0.34, 7.477, 9.209], [4.515, 9.903, 2.937], [6.753, 2.48, 2.383], [7.741, 6.032, 4.519], [6.309, 6.13, 0.309], [1.514, 4.507, 9.48], [3.11, 4.826, 3.36], [2.237, 10.229, 5.124], [6.554, 7.802, 2.634], [4.655, 4.669, 6.281], [10.151, 4.103, 2.2], [8.702, 2.969, 8.033], [6.575, 1.77, 0.043], [4.805, 1.465, 1.435], [1.741, 4.05, 5.448], [4.322, 0.725, 9.084], [9.492, 5.883, 0.667], [2.989, 2.645, 9.792], [0.886, 1.897, 8.406], [2.652, 0.864, 2.169], [4.238, 9.656, 6.455], [5.123, 2.824, 7.864], [9.81, 9.649, 7.267], [9.418, 2.945, 4.717], [1.698, 2.61, 3.495], [7.944, 4.976, 2.222], [8.838, 7.576, 6.429], [2.369, 7.782, 3.571], [4.723, 6.477, 7.788], [7.154, 3.669, 4.763], [6.704, 8.186, 7.233], [1.568, 9.961, 9.237], [6.967, 0.164, 1.793], [8.776, 0.634, 9.618], [7.715, 1.32, 4.77], [4.949, 6.946, 5.485], [0.702, 1.931, 1.472]]}}, "run_times": ["melt and quench on the learned potential PET-MAD-S 1.6 (with VASP's single points, to correct its pressure), 6 runs (100 atoms): 4,226 to 9,264 s each on 4 vCPUs (AMD EPYC, Intel Xeon).", "r²SCAN+rVV10 relaxation in VASP, 6 runs (100 atoms): 205 to 340 s each on 16 vCPUs (AMD EPYC, Intel Xeon).", "r²SCAN response to a field in VASP, 4 runs (100 atoms): 858 to 3,098 s each on 16 vCPUs (AMD EPYC).", "r²SCAN+rVV10 force constants in VASP, 4 runs (100 atoms): 497 to 556 s each on 16 vCPUs (AMD EPYC, Intel Xeon).", "r²SCAN+rVV10 elastic constants in VASP, 6 runs (100 atoms): 532 to 1,058 s each on 16 vCPUs (AMD EPYC, Intel Xeon).", "HSE06 levels in VASP, 4 runs (100 atoms): 98 to 154 s each on 16 vCPUs (AMD EPYC).", "r²SCAN optical spectrum in VASP, 4 runs (100 atoms): 373 to 1,036 s each on 16 vCPUs (AMD EPYC).", "r²SCAN response to a field in VASP (again, by damped steps, as the Born charges had missed their sum rule) (100 atoms): 1,241 s on 16 vCPUs (AMD EPYC)."]}